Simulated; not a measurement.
{"formula": "C2H12FFeN6O8S2", "space_group": "C2/c", "property": "refractive index and optical absorption", "method": {"name": "r²SCAN+rVV10 by independent particles, moved to HSE06's gap, without excitons, local fields, phonons or spin–orbit coupling", "program": "dft", "known_error": "We have no test on magnets, and in our tests on 54 other crystals with direct gaps over 1.2 eV, it missed the refractive index measured below the gap by 3% on average."}, "notes": ["In a magnet one shift for all transitions is crude, and those within an ion's own shell, which colour many such crystals, are missing. Local fields would lower the index and the absorption most for light polarised perpendicular to its chains.", "The onsets share the error of HSE06's gap. In our tests on 44 magnetic insulators of 3d metals, HSE06 missed the measured gap, mostly an edge of absorption, by 0.7 eV on average, and was usually too wide.", "Coordinates of k are in the reciprocal axes of the conventional cell.", "The remaining notes are on the crystal's structure and ground state.", "Without a U, the gap in r²SCAN+rVV10 of a compound with moments on an open d shell can be several times too narrow.", "r²SCAN+rVV10 can choose the wrong magnetic order, or give one to a crystal that really has none."], "structure": {"cell": {"a": 10.88, "b": 15.784, "c": 7.032, "beta": 97.59}, "sites": [["Fe", "4a", 0, 0, 0], ["C", "8f", 0.0811, 0.3273, 0.0557], ["O", "8f", 0.123, 0.0873, 0.1152], ["O", "8f", 0.1334, 0.0813, 0.4611], ["O", "8f", 0.2077, 0.4879, 0.6971], ["O", "8f", 0.2199, 0.3347, 0.6834], ["N", "8f", 0.0187, 0.2563, 0.0059], ["N", "8f", 0.0341, 0.4015, 0.9929], ["N", "8f", 0.1896, 0.3247, 0.1666], ["H", "8f", 0.0452, 0.4036, 0.5992], ["H", "8f", 0.0673, 0.2611, 0.5666], ["H", "8f", 0.0522, 0.1988, 0.0507], ["H", "8f", 0.0873, 0.4538, 0.0197], ["H", "8f", 0.2223, 0.2688, 0.2244], ["H", "8f", 0.2325, 0.3798, 0.2086], ["S", "8f", 0.2114, 0.0856, 0.2998], ["F", "4e", 0, 0.9479, 0.25]], "relaxed_in": "r²SCAN+rVV10", "starting_structure": "a measured one from the Crystallography Open Database"}, "values": {"refractive_index_at_long_wavelengths": 1.63, "electronic_permittivity": 2.67, "refractive_index_at_589_nm": 1.66, "refractive_index_at_589_nm_by_polarisation": {"at 22° from c": 1.58, "along b": 1.69, "at 30° from a": 1.72}, "birefringence_at_long_wavelengths": 0.129, "birefringence_at_589_nm": 0.137, "abbe_number": 27, "onset_of_direct_absorption_at_1_per_μm_eV": 3.4, "onset_above_band_gap_eV": 0.13, "onset_of_direct_absorption_at_10_per_μm_eV": 3.96, "direct_absorption_at_589_nm_per_μm": 0, "efficiency_of_an_ideal_solar_cell_0.5_μm_thick_by_direct_absorption_percent": 1.7}, "ground_state": {"method": "r²SCAN+rVV10", "program": "dft", "energy_above_hull_meV_per_atom": 30, "magnetic_order": "antiferromagnetic"}, "notes_on_the_results": {"notes": ["Every transition is moved up by 1.51 eV, which makes the least direct gap 3.29 eV, as in HSE06. The band gap in HSE06 is 3.27 eV, and without phonons nothing is absorbed between the two.", "The transition across r²SCAN+rVV10's least direct gap, at the zone-boundary point k = (0, 1, 0.5), is forbidden or nearly so: its Kane energy 2|p|²/m is under 0.01 eV. No transition at that point up to 3.0 eV higher has a mean Kane energy of 1 eV.", "Some polarisation reaches 1 per μm at 3.34 eV, and each has done so by 3.47 eV. But they don't all reach it at once until 3.65 eV.", "Up to 10 eV, the mean ε₂, smoothed by 0.1 eV, has peaks of 1.0 at 4.0 eV, 1.2 at 5.5 eV, 0.53 at 7.2 eV and 3.6 at 8.3 eV."]}, "run_times": {"this_property": ["HSE06 single point with band energies (64 atoms, 12 k-points, bands at 3 k-points, spin-polarised): 94 s on 16 vCPUs (Intel Xeon).", "r²SCAN+rVV10 single point with independent-particle optics (64 atoms, 72 k-points, 36-point k-mesh for the optics, 292 bands, k·p interpolation between the k-points, spin-polarised): 2.8 min on 16 vCPUs (AMD EPYC).", "r²SCAN+rVV10 single point with independent-particle optics (64 atoms, 72 k-points, 1 k-point for the optics, 92 empty bands, spin-polarised): 3.3 min on 16 vCPUs (AMD EPYC).", "Together these used 2.0 vCPU-hours."]}}